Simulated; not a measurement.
{"formula": "Mg2ZnMoO6", "space_group": "R3", "property": "orbital make-up of the electronic states", "method": {"name": "r²SCAN, with Löwdin's projections of the states", "program": "our DFT code", "known_error": "In our tests on 61 crystals, our DFT code and VASP agreed within 0.05 eV on a centre and 1 point on a share nine times in ten, but another choice of orbitals often changes a share by 10 to 60% of itself, and typically moves a centre by 0.1 eV, or by 0.3 for an early metal's d and 0.7 for a metal's p."}, "notes": ["Our DFT code projects the states on free atoms' orbitals, made orthogonal by Löwdin's method, and our own script averages over energy, so counts and shares are approximate.", "A shell's centre is the mean energy of the middle 80% of its filled states, over all its element's atoms, and its marks are the means around their 10% and 90% points. Its count includes its share of the bonds, so a formally empty shell has one too.", "What a shell has below the lowest energy that is counted, as in the 2s bands of N, O and F, is left out, so its count can be short.", "In our tests against measurement (in arXiv:1505.05245 and arXiv:2007.11150), r²SCAN put the d states of Zn and Cd 1.6 to 3.2 eV too high.", "Energies are from the valence-band top, and states are counted down to −12 eV, or −17 for Zn 3d. A shell may have gaps between its marks, so its centre is a mean and needn't be a level. Weight in a distant band can pull a mark far out, and the centre too.", "The shares of the highest filled and the lowest empty state are means over any states that are degenerate with them. Those within 0.3 eV can differ, since a flatter band nearby can outweigh that state.", "The rest of the states lies in shells that aren't named, such as most elements' outer s, or in no orbital, as between the atoms. Most metals' empty p shells aren't projected on, so their neighbours' counts and shares take in part of that weight.", "The remaining notes are on the crystal's structure and ground state.", "The gap in r²SCAN is typically 20 to 30% too narrow, by our tests."], "structure": {"cell": {"a": 5.165, "c": 14.15}, "sites": [["Mg", "3a", 0, 0, 0], ["Mg", "3a", 0, 0, 0.4951], ["Zn", "3a", 0, 0, 0.7503], ["Mo", "3a", 0, 0, 0.2918], ["O", "9b", 0.021, 0.3426, 0.9049], ["O", "9b", 0.0477, 0.6746, 0.0602]], "relaxed_in": "r²SCAN", "starting_structure": "a calculated one from the Alexandria database"}, "values": {"filled_shells": {"Zn 3d": {"electrons_per_atom": 9.9, "centre_eV": -4.56, "lower_mark_eV": -5.5, "upper_mark_eV": -2.3}, "Mo 4d": {"electrons_per_atom": 3.3, "centre_eV": -4.76, "lower_mark_eV": -5.8, "upper_mark_eV": -2.6}, "O 2p": {"electrons_per_atom": 5.1, "centre_eV": -2.65, "lower_mark_eV": -5.3, "upper_mark_eV": -0.8}}, "shares_within_0.3_eV_of_the_valence_band_top_percent": {"O 2p": 86, "Zn 3d": 11, "Mo 4d": 1, "the rest": 2}, "shares_within_0.3_eV_of_the_conduction_band_bottom_percent": {"Mo 4d": 59, "O 2p": 29, "the rest": 11}, "shares_of_the_highest_filled_state_percent": {"O 2p": 87, "Zn 3d": 11, "the rest": 2}, "shares_of_the_lowest_empty_state_percent": {"Mo 4d": 61, "O 2p": 20, "the rest": 19}}, "ground_state": {"method": "r²SCAN", "program": "our DFT code", "energy_above_hull_meV_per_atom": 47, "magnetic_order": "none"}, "run_times": {"this_property": ["Our DFT code, r²SCAN single point with density of states (10 atoms, 6×6×6 k-mesh, 13×13×13 k-mesh for the density of states): 22 s on 16 vCPUs (AMD EPYC)."]}}